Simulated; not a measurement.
{"formula": "Ru2Ge3", "space_group": "P-4c2", "property": "the gap in a hybrid whose share of exact exchange follows the crystal's screening", "method": {"name": "a dielectric-dependent hybrid, starting from the crystal as relaxed in r²SCAN", "program": "dft", "run_in": "DD-r²SCANH with spin–orbit coupling", "in_general": "DD-r²SCANH is r²SCAN with a share 1/ε∞ of exact exchange at every range. Elements beyond Ni bring spin–orbit coupling, except beside some lanthanides. Zero-point motion, narrowing wide gaps by up to 1 eV, is omitted. Allowing for both, over 39 solids (Riemelmoser et al., 2026, Nat. Commun. 17, 8323) its mean error was 0.1 eV for gaps under 4.5 eV and 0.4 above. HSE06 rivals it only below 2 eV. The DFT code gives the permittivity and the levels, and our own scripts find the band edges among them.", "caveats": ["This hybrid has no fitted number, but its authors chose r²SCAN as its base by agreement with measured band gaps, and this crystal may have been among those compared."]}, "notes": ["The DFT code calculated the crystal as relaxed in r²SCAN, with no atom moved, in the dielectric-dependent hybrid DD-r²SCANH, which here is r²SCAN with 4.3% exact exchange at every range."], "values": {"band_gap_by_DD-r²SCANH_in_eV": 0.63, "excess_of_the_least_direct_gap_over_the_band_gap_by_DD-r²SCANH_in_eV": 0, "electronic_permittivity_by_r²SCAN": 23.1}, "structure": {"cell": {"a": 5.736, "c": 9.278}, "sites": [["Ru", "2a", 0, 0, 0.25], ["Ru", "2d", 0.5, 0.5, 0], ["Ru", "4i", 0, 0.5, 0.1233], ["Ge", "4e", 0.3265, 0.3265, 0.25], ["Ge", "8j", 0.1517, 0.2823, 0.9143]], "relaxed_in": "r²SCAN", "starting_structure": "a calculated one from the Materials Project"}, "notes_on_the_results": {"notes": ["That share is the inverse of the electronic permittivity, which by perturbation theory in r²SCAN is 23.1, the mean of the principal values 22.2, 22.2 and 24.8.", "Band gap in DD-r²SCANH, with spin–orbit coupling: 0.63 eV, direct, at Γ. Without the coupling the band gap is the same. The change that the coupling makes was found on a coarser k-mesh."]}, "run_times": {"this_calculation": ["r²SCAN DFPT permittivity and Born charges with their ground state (20 atoms, 128 k-points, further k-points of its own for the field's response): 6.4 min on 16 vCPUs (Intel Xeon).", "r²SCAN-based global hybrid single point, 2 runs (20 atoms): 76 s (18 k-points) and 3.3 min (75 k-points) on 16 vCPUs (Intel Xeon).", "r²SCAN-based global hybrid single point with band energies, 2 runs (20 atoms, bands at 4 k-points): 99 s (18 k-points) and 2.8 min (75 k-points) on 16 vCPUs.", "r²SCAN+SOC single point with band energies (20 atoms, 36 k-points, with a search for the band edges over many further k-points): 30 s on 16 vCPUs (Intel Xeon).", "r²SCAN-based global hybrid+SOC single point (20 atoms, 18 k-points): 3.7 min on 32 vCPUs (Intel Xeon).", "r²SCAN-based global hybrid+SOC single point with band energies (20 atoms, 18 k-points, bands at 1 k-point): 5.1 min on 16 vCPUs (Intel Xeon).", "Together these used 7.6 vCPU-hours."]}}